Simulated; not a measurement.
{"series": "A surface atom hands back one end group and leaves with two (the atom's end groups: F₃; the atom's bonds to the solid: 1; the earlier steps: 2 × F₂; the group that moves: F)", "what_changes": "the surface and its site", "about": "These values are gathered from the members' own records, and the series may have further members that aren't given here. A pair of members is compared in the methods that have both. The methods disagree on it if two put it in opposite orders, each by more than any stated margin, and it's otherwise too close to tell if one is within that margin. Signs are counted likewise. A percentage is null where the mean size is within the margin. Agreement between methods doesn't show that they're right.", "quantities": [{"quantity": "the reaction energy, in eV", "methods_and_checks": [{"for": ["Ge(100)-(2×1), with one F on each dimer atom; site 1; (*Ge)GeF₃", "Ge(110), with one F on each top Ge atom; site 1; (*Ge)GeF₃", "Si₀.₅Ge₀.₅(100)-(2×1), with one F on each dimer atom; site 5; (*Si)GeF₃", "Si₀.₅Ge₀.₅(100)-(2×1), with one F on each dimer atom; site 6; (*Si)SiF₃"], "about": "Plane-wave PAW DFT on slabs in VASP 6.6.1, with no zero-point terms. A learned potential proposed the structures, r²SCAN+rVV10 converged them, and any other method is a single point on those. Against seven measured activation energies of eliminations from silanes, halodisilanes and germanes in the gas, r²SCAN+rVV10 with zero-point terms was off by 0.18 eV on average (8%), and missed our mark on the changes between like reactions (0.28 eV off, or about 100% of their mean size). On those molecules ωB97M-V (7%) and CCSD(T) (5%) met our marks. Taking SiF₂, SiCl₂, GeCl₂ or GeBr₂ out of a whole dimer on a perfect (100) terrace needed about twice the energy that their measured desorption temperatures imply (2.1 eV or 93% more, for an assumed prefactor of 10¹⁴ per second), which missed our mark, so a real face probably loses them by another route. These checks, and any counts of repeated searches, are from calculations in our DFT code, another code. The quickest 26 of 28 steps that were searched afresh in both codes had the same sort of outcome, though in one a search found only a part of the path. Their r²SCAN+rVV10 barriers and other energies differed by a mean 0.018 eV (under 2%), and by at most 0.05 eV but for two reaction energies (0.13 and 0.28 eV), whose searches probably found different products. The other 2 weren't compared. RPBE has no dispersion term, so can put a state that dispersion binds, as it does a large adsorbed molecule, far too high. The methods' agreement is therefore also counted without it."}, {"for": ["Si(110), with one F on each top Si atom; site 1; (*Si)SiF₃"], "about": "Plane-wave PAW DFT on slabs in VASP 6.6.1, with no zero-point terms. A learned potential proposed the structures, r²SCAN+rVV10 converged them, and any other method is a single point on those. Against seven measured activation energies of eliminations from silanes, halodisilanes and germanes in the gas, r²SCAN+rVV10 with zero-point terms was off by 0.18 eV on average (8%), and missed our mark on the changes between like reactions (0.28 eV off, or about 100% of their mean size). On those molecules ωB97M-V (7%) and CCSD(T) (5%) met our marks. Taking SiF₂, SiCl₂, GeCl₂ or GeBr₂ out of a whole dimer on a perfect (100) terrace needed about twice the energy that their measured desorption temperatures imply (2.1 eV or 93% more, for an assumed prefactor of 10¹⁴ per second), which missed our mark, so a real face probably loses them by another route. These checks, and any counts of repeated searches, are from calculations in our DFT code, another code. The quickest 26 of 28 steps that were searched afresh in both codes had the same sort of outcome, though in one a search found only a part of the path. Their r²SCAN+rVV10 barriers and other energies differed by a mean 0.018 eV (under 2%), and by at most 0.05 eV but for two reaction energies (0.13 and 0.28 eV), whose searches probably found different products. The other 2 weren't compared. RPBE has no dispersion term, so can put a state that dispersion binds, as it does a large adsorbed molecule, far too high. The methods' agreement is therefore also counted without it. A value “on a cluster” is a hybrid's on the slab, corrected to the named method on a cluster that is cut from it, and so isn't independent of that hybrid's."}], "members": [{"member": "Ge(100)-(2×1), with one F on each dimer atom; site 1; (*Ge)GeF₃", "note": "Earlier steps left its group in a pit, and the value includes the relief of any strain there.", "r²SCAN+rVV10": 1.53, "HSE06-D3(BJ)": 1.4, "rev-vdW-DF2": 0.95, "RPBE": 0.0}, {"member": "Ge(110), with one F on each top Ge atom; site 1; (*Ge)GeF₃", "note": "Earlier steps left its group in a pit, and the value includes the relief of any strain there.", "r²SCAN+rVV10": 0.77, "HSE06-D3(BJ)": 0.57, "rev-vdW-DF2": 0.09, "RPBE": -1.12}, {"member": "Si(110), with one F on each top Si atom; site 1; (*Si)SiF₃", "note": "Earlier steps left its group in a pit, and the value includes the relief of any strain there.", "r²SCAN+rVV10": 1.32, "CCSD(T) on a cluster": 1.02, "HSE06-D3(BJ)": 1.17, "rev-vdW-DF2": 0.78, "RPBE": -0.47, "ωB97M-V on a cluster": 0.89}, {"member": "Si₀.₅Ge₀.₅(100)-(2×1), with one F on each dimer atom; site 5; (*Si)GeF₃", "note": "Its own record lists a doubt. Earlier steps left its group in a pit, and the value includes the relief of any strain there.", "r²SCAN+rVV10": 0.74, "HSE06-D3(BJ)": 0.62, "rev-vdW-DF2": 0.25, "RPBE": -0.67}, {"member": "Si₀.₅Ge₀.₅(100)-(2×1), with one F on each dimer atom; site 6; (*Si)SiF₃", "note": "Its own record lists a doubt. Earlier steps left its group in a pit, and the value includes the relief of any strain there.", "r²SCAN+rVV10": 2.49, "HSE06-D3(BJ)": 2.37, "rev-vdW-DF2": 2.01, "RPBE": 1.26}], "agreement": {"margin": 0.03, "all methods but RPBE and CCSD(T) on a cluster and ωB97M-V on a cluster": {"on_each_member's_sign": {"agree": 5, "disagree": 0}, "on_each_pair's_order": {"agree": 9, "disagree": 0, "too_close_to_tell": 1}}, "all methods": {"on_each_member's_sign": {"agree": 1, "disagree": 3, "too_close_to_tell": 1}, "on_each_pair's_order": {"agree": 9, "disagree": 0, "too_close_to_tell": 1}}, "HSE06-D3(BJ) against r²SCAN+rVV10": {"on_each_member's_sign": {"agree": 5, "disagree": 0}, "on_each_pair's_order": {"agree": 9, "disagree": 0, "too_close_to_tell": 1}, "mean_difference": -0.144, "mean_absolute_difference_as_percent_of_the_mean_size": 10.5, "mean_absolute_difference_in_changes_between_members_as_percent_of_their_mean_size": 4.5}, "rev-vdW-DF2 against r²SCAN+rVV10": {"on_each_member's_sign": {"agree": 5, "disagree": 0}, "on_each_pair's_order": {"agree": 9, "disagree": 0, "too_close_to_tell": 1}, "mean_difference": -0.554, "mean_absolute_difference_as_percent_of_the_mean_size": 40.4, "mean_absolute_difference_in_changes_between_members_as_percent_of_their_mean_size": 11.5}, "RPBE against r²SCAN+rVV10": {"on_each_member's_sign": {"agree": 1, "disagree": 3, "too_close_to_tell": 1}, "on_each_pair's_order": {"agree": 9, "disagree": 0, "too_close_to_tell": 1}, "mean_difference": -1.57, "mean_absolute_difference_as_percent_of_the_mean_size": 114.6, "mean_absolute_difference_in_changes_between_members_as_percent_of_their_mean_size": 39.9}}}]}